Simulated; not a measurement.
{"formula": "Sc6FeGe2", "space_group": "P-62m", "property": "orbital make-up of the electronic states", "method": {"name": "r²SCAN, with Löwdin's projections of the states", "program": "our DFT code", "known_error": "In our tests on 61 crystals, our DFT code and VASP agreed within 0.05 eV on a centre and 1 point on a share nine times in ten, but another choice of orbitals often changes a share by 10 to 60% of itself, and typically moves a centre by 0.1 eV, or by 0.3 for an early metal's d and 0.7 for a metal's p."}, "notes": ["Our DFT code projects the states on free atoms' orbitals, made orthogonal by Löwdin's method, and our own script averages over energy, so counts and shares are approximate.", "A shell's centre is the mean energy of the middle 80% of its filled states, over all its element's atoms, and its marks are the means around their 10% and 90% points. Its count includes its share of the bonds, so a formally empty shell has one too.", "Energies are from the Fermi level, and states are counted down to −12 eV, or −17 for Sc 3d, Ge 4s and Ge 4p. A shell may have gaps between its marks, so its centre is a mean and needn't be a level. Weight in a distant band can pull a mark far out, and the centre too.", "Densities of states are of both spins, and are converged to about 5%, except beside narrow peaks and in dips. Those at the Fermi level are averaged over about 0.1 eV, so beside a steep edge they take in its tail.", "The rest of the states lies in shells that aren't named, such as most elements' outer s, or in no orbital, as between the atoms. Most metals' empty p shells aren't projected on, so their neighbours' counts and shares take in part of that weight.", "The d shell of Sc is wide enough to take in part of the neighbours' states, so its weight in the filled states and at the Fermi level can be too high.", "The remaining notes are on the crystal's structure and ground state.", "r²SCAN puts the magnetic metals Cr, Fe and Co too low in energy beside many of their compounds, so one that has been made can seem unstable, most of all where that element is among its competing phases.", "r²SCAN can give a metal moments that are too large, or that the real one lacks, and can choose the wrong order."], "values": {"filled_shells": {"Sc 3d": {"electrons_per_atom": 1.8, "centre_eV": -1.47, "lower_mark_eV": -3.9, "upper_mark_eV": -0.3}, "Fe 3d": {"electrons_per_atom": 6.8, "centre_eV": -2.45, "lower_mark_eV": -3.2, "upper_mark_eV": -0.9}, "Ge 4s": {"electrons_per_atom": 1.5, "centre_eV": -8.55, "lower_mark_eV": -9.1, "upper_mark_eV": -6.4}, "Ge 4p": {"electrons_per_atom": 3.5, "centre_eV": -2.3, "lower_mark_eV": -3.8, "upper_mark_eV": -0.8}}, "states_at_the_fermi_level_per_eV_per_atom": 0.38, "mean_states_per_eV_per_atom_in_ranges_from_the_fermi_level": {"−1.5 to 0 eV": 0.86, "−0.3 to 0 eV": 0.48, "0 to 0.3 eV": 0.4, "0 to 1.5 eV": 0.99}, "shares_at_the_fermi_level_percent": {"Sc 3d": 78, "Fe 3d": 5, "Ge 4p": 5, "the rest": 11}, "states_at_the_fermi_level_per_eV_per_atom_of_its_element": {"Sc 3d": 0.44, "Fe 3d": 0.18, "Ge 4s": 0.005, "Ge 4p": 0.087}}, "structure": {"cell": {"a": 7.29, "c": 3.98}, "sites": [["Sc", "3f", 0.4121, 0, 0], ["Sc", "3g", 0.755, 0, 0.5], ["Fe", "1a", 0, 0, 0], ["Ge", "2d", "1/3", "2/3", 0.5]], "relaxed_in": "r²SCAN", "starting_structure": "a calculated one from the Alexandria database"}, "ground_state": {"method": "r²SCAN", "program": "our DFT code", "energy_above_hull_meV_per_atom": 39, "magnetic_order": "ferrimagnetic"}, "notes_on_the_results": {"notes": ["Within 1.5 eV of the Fermi level the density of states, per eV and atom and averaged over about 0.1 eV, is highest (1.79) at +0.80 eV. It stays above half of that from +0.43 to +1.18 eV. Within 1.5 eV of the Fermi level it is lowest (0.34) at +0.05 eV."]}, "run_times": {"this_property": ["Our DFT code, r²SCAN single point with density of states (9 atoms, 324 k-points, 2,057-point k-mesh for the density of states, spin-polarised): 53 s on 16 vCPUs (AMD EPYC)."]}}